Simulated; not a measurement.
{"subject": "A step of wet etching: the Si–O bond of Si(OSiH₃)₂(CH₃)–OSiH₃, attacked in water by water, helped by acetic acid, with 3 further water molecules", "context": "The cluster is a free molecule that stands for one site of a low-k organosilicate, with no lattice to hold it. The etchant is met in etchants and developers with acetic acid. Clusters and etchants are crossed systematically, so this needn't be a workable etch, and one step's rate isn't a film's etch rate.", "cluster_smiles": "C[Si:1](O[SiH3])(O[SiH3])[O:2][SiH3]", "etchant_smiles": "[OH2:3].CC(O)=O", "numbered_atoms": "1 is the centre, 2 leaves it, and 3 or an atom like it attacks. Protons on N, O, S and halogens are free to move, so the names are of the starting forms.", "total_charge": 0, "method": {"search": "A learned potential (OrbMol-v2), with a correction for the solvent that we fitted to DFT, searched at random for the complexes, intermediates and saddles, with protons passing directly or by way of the other molecules. It kept only paths on which the named etchant breaks the named bond, though a water may bind the centre too, and which leave the cluster's other bonds whole. So an attack by another of the molecules, on another bond or on a capping group may be faster. Most of that search ran on a quicker network that we taught to copy the potential, which then refined the lowest. All structures are closed shells, so no path by way of radicals, or of the solid's own electrons and holes, was searched.", "structures_and_vibrations": "B3LYP-D4 in PySCF, in a C-PCM continuum of water with SMD's radii (but at least 2 Å for metals), then converged the lowest candidates, followed each saddle downhill to both its ends by relaxations in short steps, and gave the vibrations, by differences of its forces. Its basis is def2-SVP on H to F, and def2-TZVP on heavier atoms without the main groups' f functions, with diffuse functions on N, chalcogens and halogens. Every structure, vibration and energy here is from DFT or beyond. ", "energies": "Final energies are single points by PySCF, in the def2-TZVPD basis with density fitting, in SMD's continuum of water at 25 °C, with SMD18's radii for Br and I and at least 2 Å for each metal. Elements past Kr have def2's scalar-relativistic core potentials, and there is no other relativity, no spin–orbit coupling and no counterpoise correction. The second continuum is C-PCM, with 1.2 times the van der Waals radii (1.32 Å for H, and at least 2.4 Å for metals) and no surface tensions. The values in a vacuum are on the same structures. There most ions with two or more negative charges don't bind their last electrons, which only the basis holds in. CCSD(T) is a composite estimate of its basis limit in a vacuum, with ωB97M-V's solvation energy added: Hartree–Fock in quadruple zeta, MP2's correlation extrapolated from triple and quadruple zeta (both by PySCF), and Psi4's DLPNO-CCSD(T) less its local MP2 in triple zeta, with its normal cut-offs, but for a tight one on pairs and looser ones on triples. The bases are jun-cc-pV(n+d)Z for H, B to F and Al to Cl, cc-pwCVnZ for the d block, and aug-cc-pwCVnZ less its highest diffuse shell for the heavier p block, with core potentials from Cu on. The d block's outer cores and the heavier p block's d shells are correlated, and other cores are frozen. On 14 small reactions of ours, the local approximation was 0.014 eV (0.6% of their mean size) from canonical CCSD(T) on average, and at most 0.04 eV (3%), and bound every complex a little too weakly.", "charges_and_bond_orders": "Charges, Wiberg's bond orders (both in intrinsic atomic orbitals) and frontier levels are ωB97M-V's in SMD. Atoms are numbered by their lines in that point's own structure, and angles are in degrees.", "free_energies": "A free energy adds to each method's energy the zero-point and thermal terms of a rigid rotor and harmonic oscillator, with Grimme's free-rotor entropy for soft modes, at 1 mol/L. Each state is the lowest arrangement that was found for it, with no symmetry number or entropy of conformers, so values are for one bond. Changes of conformer and of hydrogen bonds, the moves of protons away from an intermediate's centre or within the reactants' and products' complexes, and a metal's uptake of water are all taken to be fast.", "barriers_and_rates": "The barrier is the largest rise in free energy along the path, from the separate reactants, their complex, or any intermediate that is reached before that rise's top. B3LYP-D4, with estimated thermal terms, judges which minima off the path are so reached. But where such a minimum seemed deep enough to raise the barrier, and its way in lay within about 30 kJ/mol of that top, ωB97M-V at 25 °C settles it for all methods. Every method's barrier is along the path that is lowest by ωB97M-V, which needn't be its own lowest. Rates are Eyring's, with no tunnelling or recrossing. The continuum is that of pure water at 25 °C at every temperature, which is a rough stand-in for a hot or concentrated bath, and its own entropy is counted in the energy. Bringing molecules together costs a gas's entropy here, so a barrier from the separate reactants probably grows too fast with temperature, by roughly 15 kJ/mol in 100 K, and these rates give no reliable activation energy."}, "known_errors": "These calculations missed their check against measurements, in every method. On 31 measured rates of molecules in water, ωB97M-V's barriers are 13 kJ/mol (17%) off on average, which is over a hundredfold in rate. It orders 49 of 53 clearly different pairs of molecules' rates rightly, but its differences are about as far off as the measured ones are large. Against 19 etch rates of Si, Ge and their compounds, each taken as one site's barrier, it's 27 kJ/mol (30%) off, and orders only 16 of 21 clear pairs rightly, so it doesn't predict selectivities. Its 22 activation energies are 30 kJ/mol (51%) too low on average. No molecule tested an oxidation, fluoride's attack on Si, or any bond of Si or Ge but Si–O, and nothing tested HfO₂, ZrO₂, a low-k film or any III–V compound but AlN. For Si–O bonds, ωB97M-V's barriers are 13 kJ/mol (19%) too high on average for four methylsiloxanes with H₃O⁺ and OH⁻, but 30 (30%) too low against six etch rates of silica. Water's own path also runs in such a bath, so a barrier above water's doesn't mean that this etchant slows the step. In our own tests, three new searches in place of the one, with an earlier and less thorough way of following them up, moved 102 barriers by 4 kJ/mol (6%) on average, 13 of them by over 10, and by at most 26. Converging and vibrating the structures again in a triple-zeta basis on every atom moved 21 smaller cases' barriers by 1.2 kJ/mol (1.4%) on average, and by at most 4. The forces leave out the grid's response. Adding it, on a finer grid, moved 34 structures' free energies by 0.3 kJ/mol on average (0.4% of a typical barrier), and by at most 3.", "separate_reactants": {"about": "The zero of every level is the cluster alone at 1 mol/L, and the etchant together with its waters at 1 mol/L, each in the continuum. The etchant's waters are arranged as in a further search, for forms with fewer hydrogen bonds, whose softer vibrations lower the free energy. ", "cluster": {"centre": "Si2", "centre's_charge": 1.84, "centre's_neighbours": [{"atoms": "Si2–O7", "group": "O(Si), which leaves", "length_ang": 1.637, "bond_order": 0.72, "charge": -1.01, "hydrogen_bonds_accepted": 0}, {"atoms": "Si2–C1", "group": "CH₃", "length_ang": 1.834, "bond_order": 0.82, "charge": -0.93, "angle_from_the_leaving_atom": 111}, {"atoms": "Si2–O3", "group": "O(Si)", "length_ang": 1.637, "bond_order": 0.72, "charge": -1.01, "hydrogen_bonds_accepted": 0, "angle_from_the_leaving_atom": 108}, {"atoms": "Si2–O5", "group": "O(Si)", "length_ang": 1.637, "bond_order": 0.72, "charge": -1.01, "hydrogen_bonds_accepted": 0, "angle_from_the_leaving_atom": 108}], "highest_filled_eV": -10.901, "lowest_empty_eV": 0.839}, "etchant_with_its_waters": {"molecules": "C₂H₄O₂ + 4 H₂O", "highest_filled_eV": -10.804, "imaginary_modes_counted_as_real_per_cm": ["11i"]}}, "mechanism": "associative: the centre takes a new group, and the bond breaks afterwards", "lowest_path_found": [{"point": "the reactants' complex", "molecules": "Si₄CH₁₂O₃ + C₂H₄O₂ + 4 H₂O", "free_energy_at_25_C_kJ_per_mol": {"ωB97M-V": 29.0, "PBE0-D3(BJ)": 28.3, "r²SCAN-D4": 26.9, "LC-ωPBE-D3(BJ)": 30.6, "ωB97M-V in C-PCM": 36.4}, "energy_without_thermal_terms_by_ωB97M-V_kJ_per_mol": -52.2, "centre": "Si2", "centre's_charge": 1.83, "centre's_neighbours": [{"atoms": "Si2–O7", "group": "O(Si), which leaves", "length_ang": 1.632, "bond_order": 0.73, "charge": -1.01, "hydrogen_bonds_accepted": 0}, {"atoms": "Si2–C1", "group": "CH₃", "length_ang": 1.838, "bond_order": 0.81, "charge": -0.93, "angle_from_the_leaving_atom": 112}, {"atoms": "Si2–O3", "group": "O(Si)", "length_ang": 1.643, "bond_order": 0.71, "charge": -1.0, "hydrogen_bonds_accepted": 1, "angle_from_the_leaving_atom": 107}, {"atoms": "Si2–O5", "group": "O(Si)", "length_ang": 1.632, "bond_order": 0.74, "charge": -1.0, "hydrogen_bonds_accepted": 0, "angle_from_the_leaving_atom": 108}]}, {"point": "saddle 1", "what": "Between the two ends of its descents, Si2–O14 forms.", "unstable_mode_per_cm": "64i", "that_mode_mostly_changes": ["Si2–O14"], "free_energy_at_25_C_kJ_per_mol": {"ωB97M-V": 79.1, "PBE0-D3(BJ)": 85.8, "r²SCAN-D4": 81.6, "LC-ωPBE-D3(BJ)": 83.8, "ωB97M-V in C-PCM": 82.5}, "energy_without_thermal_terms_by_ωB97M-V_kJ_per_mol": 1.4, "note": "By ωB97M-V, with the thermal terms, it lies under a neighbouring minimum, and so is no barrier from that side.", "centre": "Si2", "centre's_charge": 1.77, "centre's_neighbours": [{"atoms": "Si2–O7", "group": "O(Si), which leaves", "length_ang": 1.707, "bond_order": 0.6, "charge": -1.02, "hydrogen_bonds_accepted": 0}, {"atoms": "Si2–C1", "group": "CH₃", "length_ang": 1.858, "bond_order": 0.81, "charge": -0.9, "angle_from_the_leaving_atom": 102}, {"atoms": "Si2–O3", "group": "O(Si)", "length_ang": 1.68, "bond_order": 0.66, "charge": -0.98, "hydrogen_bonds_accepted": 1, "angle_from_the_leaving_atom": 95}, {"atoms": "Si2–O5", "group": "O(Si)", "length_ang": 1.652, "bond_order": 0.72, "charge": -1.0, "hydrogen_bonds_accepted": 0, "angle_from_the_leaving_atom": 97}, {"atoms": "Si2–O14", "group": "OH₂", "length_ang": 2.199, "bond_order": 0.25, "charge": -0.74, "hydrogen_bonds_accepted": 0, "angle_from_the_leaving_atom": 176}]}, {"point": "intermediate 1", "what": "an adduct", "molecules": "Si₄CH₁₄O₄ + C₂H₄O₂ + 3 H₂O", "free_energy_at_25_C_kJ_per_mol": {"ωB97M-V": 80.5, "PBE0-D3(BJ)": 86.1, "r²SCAN-D4": 81.6, "LC-ωPBE-D3(BJ)": 84.4, "ωB97M-V in C-PCM": 81.8}, "energy_without_thermal_terms_by_ωB97M-V_kJ_per_mol": 1.0, "centre": "Si2", "centre's_charge": 1.77, "centre's_neighbours": [{"atoms": "Si2–O7", "group": "O(Si), which leaves", "length_ang": 1.731, "bond_order": 0.57, "charge": -1.02, "hydrogen_bonds_accepted": 0}, {"atoms": "Si2–C1", "group": "CH₃", "length_ang": 1.864, "bond_order": 0.8, "charge": -0.9, "angle_from_the_leaving_atom": 100}, {"atoms": "Si2–O3", "group": "O(Si)", "length_ang": 1.689, "bond_order": 0.65, "charge": -0.98, "hydrogen_bonds_accepted": 1, "angle_from_the_leaving_atom": 93}, {"atoms": "Si2–O5", "group": "O(Si)", "length_ang": 1.661, "bond_order": 0.71, "charge": -1.01, "hydrogen_bonds_accepted": 0, "angle_from_the_leaving_atom": 95}, {"atoms": "Si2–O14", "group": "OH₂", "length_ang": 2.045, "bond_order": 0.32, "charge": -0.72, "hydrogen_bonds_accepted": 0, "angle_from_the_leaving_atom": 176}]}, {"point": "saddle 2", "what": "Between the two ends of its descents, Si2–O7 breaks, H34 moves from O12 to O7 and H40 moves from O16 to O13.", "unstable_mode_per_cm": "588i", "that_mode_mostly_changes": ["O12–H34", "O7–H34"], "free_energy_at_25_C_kJ_per_mol": {"ωB97M-V": 103.3, "PBE0-D3(BJ)": 96.2, "r²SCAN-D4": 88.5, "LC-ωPBE-D3(BJ)": 99.5, "ωB97M-V in C-PCM": 100.0}, "energy_without_thermal_terms_by_ωB97M-V_kJ_per_mol": 34.3, "centre": "Si2", "centre's_charge": 1.78, "centre's_neighbours": [{"atoms": "Si2–O7", "group": "OH(Si), which leaves", "length_ang": 1.919, "bond_order": 0.4, "charge": -0.91, "hydrogen_bonds_accepted": 0}, {"atoms": "Si2–C1", "group": "CH₃", "length_ang": 1.863, "bond_order": 0.79, "charge": -0.91, "angle_from_the_leaving_atom": 89}, {"atoms": "Si2–O3", "group": "O(Si)", "length_ang": 1.668, "bond_order": 0.68, "charge": -1.0, "hydrogen_bonds_accepted": 0, "angle_from_the_leaving_atom": 84}, {"atoms": "Si2–O5", "group": "O(Si)", "length_ang": 1.717, "bond_order": 0.59, "charge": -1.02, "hydrogen_bonds_accepted": 0, "angle_from_the_leaving_atom": 169}, {"atoms": "Si2–O16", "group": "OH₂", "length_ang": 1.745, "bond_order": 0.57, "charge": -0.72, "hydrogen_bonds_accepted": 0, "angle_from_the_leaving_atom": 83}], "other_changing_bonds": [{"atoms": "O7–H34", "length_ang": 1.179, "bond_order": 0.44}, {"atoms": "O12–H34", "length_ang": 1.239, "bond_order": 0.39}, {"atoms": "O13–H40", "length_ang": 1.509, "bond_order": 0.19}, {"atoms": "O16–H40", "length_ang": 1.031, "bond_order": 0.62}], "other_imaginary_modes_counted_as_real_per_cm": ["12i"]}, {"point": "the products' complex", "molecules": "Si₃CH₁₀O₃ + C₂H₄O₂ + SiH₄O + 3 H₂O", "free_energy_at_25_C_kJ_per_mol": {"ωB97M-V": 36.5, "PBE0-D3(BJ)": 32.6, "r²SCAN-D4": 31.1, "LC-ωPBE-D3(BJ)": 35.1, "ωB97M-V in C-PCM": 41.3}, "energy_without_thermal_terms_by_ωB97M-V_kJ_per_mol": -37.8, "centre": "Si2", "centre's_charge": 1.84, "centre's_neighbours": [{"atoms": "Si2–O7", "group": "OH(Si), which leaves", "length_ang": 3.619, "bond_order": 0, "charge": -0.9, "hydrogen_bonds_accepted": 1}, {"atoms": "Si2–C1", "group": "CH₃", "length_ang": 1.843, "bond_order": 0.79, "charge": -0.94}, {"atoms": "Si2–O3", "group": "O(Si)", "length_ang": 1.632, "bond_order": 0.73, "charge": -1.01, "hydrogen_bonds_accepted": 0}, {"atoms": "Si2–O5", "group": "O(Si)", "length_ang": 1.635, "bond_order": 0.72, "charge": -1.01, "hydrogen_bonds_accepted": 0}, {"atoms": "Si2–O14", "group": "OH", "length_ang": 1.643, "bond_order": 0.74, "charge": -0.89, "hydrogen_bonds_accepted": 1}]}], "barrier": {"at_25_C_kJ_per_mol": {"ωB97M-V": 103.3, "PBE0-D3(BJ)": 96.2, "r²SCAN-D4": 88.5, "LC-ωPBE-D3(BJ)": 99.5, "ωB97M-V in C-PCM": 100.0}, "range_over_the_methods_kJ_per_mol": 14.8, "that_range_as_percent_of_ωB97M-V's_barrier": 14, "by_ωB97M-V_it_runs": "from the separate reactants to saddle 2", "its_parts_by_ωB97M-V_kJ_per_mol": {"energy_in_a_vacuum": 14.7, "the_continuum": 19.6, "zero_point_energy": 1.4, "thermal_enthalpy": -7.2, "minus_T_times_entropy": 74.8}, "the_same_rise_by_the_structures'_B3LYP-D4_kJ_per_mol": 102.1}, "rates": [{"celsius": 25, "barrier_by_ωB97M-V_kJ_per_mol": 103.3, "log10_of_the_rate_per_second_with_1_mol_per_L_of_etchant": {"ωB97M-V": -5.3, "PBE0-D3(BJ)": -4.1, "r²SCAN-D4": -2.7, "LC-ωPBE-D3(BJ)": -4.6, "ωB97M-V in C-PCM": -4.7}, "log10_of_the_dilute_rate_constant_from_the_separate_reactants_by_ωB97M-V_L_per_mol_s": -5.3}, {"celsius": 80, "barrier_by_ωB97M-V_kJ_per_mol": 116.5, "log10_of_the_rate_per_second_with_1_mol_per_L_of_etchant": {"ωB97M-V": -4.4, "PBE0-D3(BJ)": -3.3, "r²SCAN-D4": -2.2, "LC-ωPBE-D3(BJ)": -3.8, "ωB97M-V in C-PCM": -3.9}}], "another_path": {"mechanism": "associative: the centre takes a new group, and the bond breaks afterwards", "points": ["the reactants' complex", "saddle 1", "intermediate 1", {"point": "saddle 3", "what": "Between the two ends of its descents, H39 moves from O16 to O15.", "unstable_mode_per_cm": "539i", "that_mode_mostly_changes": ["O15–H39", "O16–H39"], "free_energy_at_25_C_kJ_per_mol": {"ωB97M-V": 104.5, "PBE0-D3(BJ)": 100.5, "r²SCAN-D4": 90.5, "LC-ωPBE-D3(BJ)": 103.7, "ωB97M-V in C-PCM": 108.2}, "energy_without_thermal_terms_by_ωB97M-V_kJ_per_mol": 24.3, "note": "By ωB97M-V, with the thermal terms, it lies under a neighbouring minimum, and so is no barrier from that side.", "centre": "Si2", "centre's_charge": 1.76, "centre's_neighbours": [{"atoms": "Si2–O7", "group": "O(Si), which leaves", "length_ang": 1.781, "bond_order": 0.53, "charge": -1.01, "hydrogen_bonds_accepted": 1}, {"atoms": "Si2–C1", "group": "CH₃", "length_ang": 1.866, "bond_order": 0.79, "charge": -0.91, "angle_from_the_leaving_atom": 95}, {"atoms": "Si2–O3", "group": "O(Si)", "length_ang": 1.684, "bond_order": 0.66, "charge": -1.0, "hydrogen_bonds_accepted": 0, "angle_from_the_leaving_atom": 92}, {"atoms": "Si2–O5", "group": "O(Si)", "length_ang": 1.832, "bond_order": 0.48, "charge": -0.99, "hydrogen_bonds_accepted": 1, "angle_from_the_leaving_atom": 171}, {"atoms": "Si2–O16", "group": "OH₂", "length_ang": 1.741, "bond_order": 0.6, "charge": -0.75, "hydrogen_bonds_accepted": 0, "angle_from_the_leaving_atom": 87}], "other_changing_bonds": [{"atoms": "O15–H39", "length_ang": 1.215, "bond_order": 0.41}, {"atoms": "O16–H39", "length_ang": 1.2, "bond_order": 0.42}]}, {"point": "intermediate 2", "what": "an adduct", "molecules": "Si₄CH₁₃O₄⁻ + C₂H₄O₂ + H₃O⁺ + 2 H₂O", "free_energy_at_25_C_kJ_per_mol": {"ωB97M-V": 109.9, "PBE0-D3(BJ)": 106.0, "r²SCAN-D4": 96.1, "LC-ωPBE-D3(BJ)": 110.1, "ωB97M-V in C-PCM": 116.6}, "energy_without_thermal_terms_by_ωB97M-V_kJ_per_mol": 20.7, "centre": "Si2", "centre's_charge": 1.75, "centre's_neighbours": [{"atoms": "Si2–O7", "group": "O(Si), which leaves", "length_ang": 1.793, "bond_order": 0.52, "charge": -1.01, "hydrogen_bonds_accepted": 1}, {"atoms": "Si2–C1", "group": "CH₃", "length_ang": 1.87, "bond_order": 0.78, "charge": -0.91, "angle_from_the_leaving_atom": 95}, {"atoms": "Si2–O3", "group": "O(Si)", "length_ang": 1.687, "bond_order": 0.65, "charge": -1.0, "hydrogen_bonds_accepted": 0, "angle_from_the_leaving_atom": 91}, {"atoms": "Si2–O5", "group": "O(Si)", "length_ang": 1.86, "bond_order": 0.46, "charge": -0.99, "hydrogen_bonds_accepted": 1, "angle_from_the_leaving_atom": 174}, {"atoms": "Si2–O16", "group": "OH", "length_ang": 1.709, "bond_order": 0.66, "charge": -0.82, "hydrogen_bonds_accepted": 1, "angle_from_the_leaving_atom": 88}]}, {"point": "saddle 4", "what": "Between the two ends of its descents, Si2–O7 breaks and H34 moves from O12 to O7.", "unstable_mode_per_cm": "678i", "that_mode_mostly_changes": ["O7–H34", "O12–H34"], "free_energy_at_25_C_kJ_per_mol": {"ωB97M-V": 103.4, "PBE0-D3(BJ)": 95.9, "r²SCAN-D4": 86.3, "LC-ωPBE-D3(BJ)": 101.1, "ωB97M-V in C-PCM": 112.6}, "energy_without_thermal_terms_by_ωB97M-V_kJ_per_mol": 29.6, "note": "By ωB97M-V, with the thermal terms, it lies under a neighbouring minimum, and so is no barrier from that side.", "centre": "Si2", "centre's_charge": 1.77, "centre's_neighbours": [{"atoms": "Si2–O7", "group": "O(Si), which leaves", "length_ang": 1.982, "bond_order": 0.36, "charge": -0.93, "hydrogen_bonds_accepted": 1}, {"atoms": "Si2–C1", "group": "CH₃", "length_ang": 1.869, "bond_order": 0.78, "charge": -0.91, "angle_from_the_leaving_atom": 87}, {"atoms": "Si2–O3", "group": "O(Si)", "length_ang": 1.675, "bond_order": 0.67, "charge": -1.0, "hydrogen_bonds_accepted": 0, "angle_from_the_leaving_atom": 83}, {"atoms": "Si2–O5", "group": "O(Si)", "length_ang": 1.735, "bond_order": 0.57, "charge": -1.03, "hydrogen_bonds_accepted": 0, "angle_from_the_leaving_atom": 173}, {"atoms": "Si2–O16", "group": "OH", "length_ang": 1.69, "bond_order": 0.67, "charge": -0.84, "hydrogen_bonds_accepted": 1, "angle_from_the_leaving_atom": 86}], "other_changing_bonds": [{"atoms": "O7–H34", "length_ang": 1.218, "bond_order": 0.4}, {"atoms": "O12–H34", "length_ang": 1.198, "bond_order": 0.43}]}, "the products' complex"], "barrier_at_25_C_kJ_per_mol": {"ωB97M-V": 109.9, "PBE0-D3(BJ)": 106.0, "r²SCAN-D4": 96.1, "LC-ωPBE-D3(BJ)": 110.1, "ωB97M-V in C-PCM": 116.6}}, "net_reaction": {"about": "That bond's reaction with the neutral reagent, between separate molecules in the continuum with no explicit water, each at 1 mol/L but for water, which is pure. Against eight measured equilibria, ωB97M-V's net reactions are 28 kJ/mol (109%) too favourable for the four in which HF replaces a borate's OH, and 6 (47%) off on average for the rest.", "smiles": "C[Si](O[SiH3])(O[SiH3])O[SiH3] + O >> C[Si](O)(O[SiH3])O[SiH3] + O[SiH3]", "free_energy_at_25_C_kJ_per_mol": {"ωB97M-V": 5.2, "PBE0-D3(BJ)": 6.6, "r²SCAN-D4": 4.5, "LC-ωPBE-D3(BJ)": 8.6, "CCSD(T)": 7.1, "ωB97M-V in C-PCM": 5.9}, "energy_without_thermal_terms_by_ωB97M-V_kJ_per_mol": 21.3}, "other_saddles_or_held_points": {"about": "These are the structures' own B3LYP-D4 energies, with no thermal terms, above the reactants' complex. None is on the paths above.", "list": [{"between": ["the reactants' complex", "intermediate 2"], "is_a_saddle": true, "energy_kJ_per_mol": 94.2, "changing_bonds_ang": ["O–H 1.23", "O–H 1.19"]}, {"between": ["the products' complex", "an adduct"], "is_a_saddle": true, "energy_kJ_per_mol": 94.7, "changing_bonds_ang": ["Si–O 2.23", "O–H 1.04", "O–H 1.49"]}, {"between": ["the reactants' complex", "an adduct"], "is_a_saddle": true, "energy_kJ_per_mol": 95.8, "changing_bonds_ang": ["Si–O 1.87", "Si–O 1.95", "O–H 1.18", "O–H 1.24", "O–H 1.03", "O–H 1.52"]}]}, "starts_in_the_search": 8648, "series": ["Si(OSiH₃)₂R–OSiH₃, in which what changes is the group R on the centre", "Si–OSiH₃, with OSiH₃ or CH₃ on the centre, in which what changes is the number of CH₃ groups on the centre", "Si(OSiH₃)₂(CH₃)–OSiH₃ with each etchant"], "structures_ang": {"the separate cluster": ["C -0.436 2.514 -1.015", "Si -0.142 0.832 -0.345", "O -1.552 0.116 0.077", "Si -2.288 -0.923 1.121", "O 0.814 0.897 0.982", "Si 1.932 0.108 1.898", "O 0.594 -0.116 -1.459", "Si 0.783 -1.652 -2.021", "H 0.515 2.979 -1.320", "H -0.908 3.155 -0.255", "H -1.099 2.469 -1.893", "H -1.984 -0.538 2.520", "H -1.806 -2.304 0.877", "H -3.748 -0.852 0.884", "H 2.375 1.025 2.972", "H 1.325 -1.108 2.493", "H 3.090 -0.284 1.059", "H -0.543 -2.267 -2.273", "H 1.557 -1.586 -3.281", "H 1.519 -2.465 -1.022"], "the reactants' complex": ["C 1.220 0.902 -3.058", "Si -0.055 0.692 -1.751", "O 0.096 1.828 -0.574", "Si 1.094 3.060 -0.091", "O -1.554 0.840 -2.380", "Si -3.135 0.391 -2.295", "O 0.051 -0.760 -1.011", "Si 0.006 -2.391 -1.233", "O -0.182 0.699 3.293", "C 3.344 -0.678 0.305", "C 2.200 -0.699 1.276", "O 1.614 -1.734 1.600", "O 1.890 0.488 1.751", "O -2.856 -1.113 1.403", "O -0.743 -1.989 2.936", "O -2.006 1.499 1.392", "H 1.098 0.134 -3.839", "H 2.231 0.801 -2.632", "H 1.138 1.893 -3.531", "H 0.847 3.312 1.343", "H 2.510 2.705 -0.333", "H 0.758 4.276 -0.872", "H -3.683 0.366 -3.671", "H -3.889 1.367 -1.474", "H -3.244 -0.958 -1.687", "H 1.383 -2.924 -1.340", "H -0.699 -3.016 -0.094", "H -0.728 -2.692 -2.489", "H -0.479 -0.227 3.424", "H -0.857 1.077 2.673", "H 3.112 0.013 -0.519", "H 3.536 -1.683 -0.089", "H 4.243 -0.293 0.810", "H -2.348 0.578 1.285", "H 1.079 0.493 2.375", "H -2.900 -1.594 0.563", "H -0.745 -2.787 3.485", "H 0.130 -1.969 2.472", "H -1.362 1.619 0.669", "H -2.116 -1.530 1.905"], "saddle 1": ["C 2.813 0.603 1.438", "Si 0.979 0.504 1.158", "O 0.374 1.075 -0.301", "Si 0.044 2.665 -0.684", "O 0.064 -0.668 1.879", "Si -1.210 -0.632 2.921", "O 0.412 1.823 2.081", "Si 0.748 2.840 3.310", "O -0.218 -3.298 -0.284", "C -2.215 -1.283 -3.746", "C -1.084 -0.585 -3.057", "O -0.067 -0.198 -3.622", "O -1.278 -0.428 -1.753", "O 1.561 -1.231 -0.061", "O 2.448 -0.341 -2.492", "O -2.793 -2.300 -0.283", "H 3.099 1.519 1.976", "H 3.154 -0.264 2.025", "H 3.355 0.583 0.481", "H 1.170 3.539 -0.284", "H -0.112 2.695 -2.156", "H -1.213 3.127 -0.054", "H -1.613 -2.037 3.161", "H -0.835 -0.006 4.213", "H -2.353 0.110 2.336", "H 1.484 2.147 4.400", "H 1.577 3.980 2.839", "H -0.526 3.371 3.855", "H -0.043 -3.915 0.442", "H -1.158 -3.022 -0.169", "H -3.169 -0.801 -3.488", "H -2.262 -2.322 -3.381", "H -2.063 -1.281 -4.832", "H -0.527 0.043 -1.288", "H 0.871 -1.930 -0.179", "H 1.887 -0.974 -0.959", "H 1.568 -0.170 -2.898", "H 2.821 0.538 -2.325", "H -2.458 -1.503 -0.737", "H -3.232 -1.976 0.518"], "intermediate 1": ["C 2.799 0.797 1.432", "Si 0.980 0.513 1.140", "O 0.293 1.115 -0.281", "Si -0.221 2.678 -0.547", "O 0.127 -0.689 1.906", "Si -1.102 -0.644 3.002", "O 0.328 1.797 2.102", "Si 0.650 2.820 3.326", "O 0.077 -3.259 -0.183", "C -2.208 -1.439 -3.649", "C -1.100 -0.665 -3.004", "O -0.096 -0.278 -3.592", "O -1.301 -0.439 -1.712", "O 1.602 -1.048 -0.025", "O 2.416 -0.244 -2.458", "O -2.497 -2.317 0.027", "H 3.007 1.748 1.943", "H 3.209 -0.021 2.047", "H 3.352 0.791 0.480", "H 0.816 3.654 -0.144", "H -0.436 2.769 -2.011", "H -1.499 2.969 0.140", "H -1.487 -2.048 3.275", "H -0.673 -0.015 4.276", "H -2.277 0.090 2.472", "H 1.467 2.169 4.385", "H 1.392 4.015 2.842", "H -0.630 3.273 3.927", "H 0.155 -3.692 -1.046", "H -0.878 -3.020 -0.101", "H -3.177 -0.970 -3.421", "H -2.224 -2.453 -3.217", "H -2.055 -1.502 -4.732", "H -0.561 0.073 -1.269", "H 0.991 -1.828 -0.127", "H 1.927 -0.786 -0.928", "H 1.533 -0.136 -2.879", "H 2.772 0.655 -2.383", "H -3.182 -2.840 -0.415", "H -2.288 -1.594 -0.597"], "saddle 2": ["C 2.337 -0.406 1.488", "Si 1.616 0.160 -0.134", "O 2.394 1.285 -1.088", "Si 3.241 1.165 -2.498", "O 2.048 -1.149 -1.158", "Si 2.585 -2.682 -1.203", "O 0.899 1.702 0.754", "Si 1.195 3.270 0.265", "O -4.398 -0.313 -0.049", "C -3.031 1.057 3.046", "C -1.866 1.039 2.097", "O -0.730 1.443 2.521", "O -2.038 0.628 0.916", "O -3.532 -2.384 -1.593", "O -0.851 -2.263 -1.650", "O -0.064 -0.186 -0.451", "H 2.916 -1.338 1.413", "H 2.994 0.379 1.896", "H 1.530 -0.560 2.222", "H 4.429 0.289 -2.351", "H 2.390 0.666 -3.604", "H 3.695 2.538 -2.824", "H 1.929 -3.531 -0.173", "H 4.053 -2.739 -0.972", "H 2.301 -3.257 -2.543", "H 2.619 3.644 0.415", "H 0.724 3.534 -1.112", "H 0.395 4.107 1.196", "H -4.952 -0.584 0.698", "H -3.573 0.051 0.360", "H -3.828 1.687 2.622", "H -2.742 1.436 4.034", "H -3.436 0.037 3.138", "H 0.123 1.550 1.629", "H -3.884 -1.665 -1.006", "H -3.841 -3.212 -1.195", "H -0.593 -2.255 -2.585", "H -1.848 -2.315 -1.644", "H -0.358 -1.045 -0.958", "H -0.849 0.218 0.082"], "the products' complex": ["C 0.621 1.844 2.620", "Si 0.158 1.069 1.014", "O 0.058 2.180 -0.178", "Si 0.862 3.185 -1.203", "O 1.258 -0.065 0.592", "Si 2.656 -0.874 0.882", "O -1.203 -2.137 1.998", "Si -0.442 -2.454 3.435", "O -0.413 -3.219 -0.267", "C 1.446 -1.019 -2.676", "C 0.039 -0.517 -2.542", "O -0.175 0.636 -3.140", "O -0.852 -1.119 -1.942", "O -1.328 0.370 1.066", "O -3.472 1.127 -0.424", "O -2.573 1.588 -2.922", "H -0.109 2.617 2.908", "H 1.616 2.315 2.555", "H 0.652 1.085 3.419", "H -0.072 3.629 -2.259", "H 2.025 2.489 -1.803", "H 1.346 4.368 -0.448", "H 3.153 -0.567 2.245", "H 3.674 -0.466 -0.115", "H 2.402 -2.329 0.760", "H -1.219 -1.756 4.484", "H 0.950 -1.937 3.425", "H -0.409 -3.913 3.704", "H -0.508 -2.481 -0.921", "H -0.882 -2.591 1.158", "H 1.639 -1.248 -3.737", "H 1.594 -1.923 -2.074", "H 2.153 -0.233 -2.376", "H 0.537 -3.412 -0.241", "H -3.196 1.150 -3.521", "H -1.376 -0.554 1.426", "H -1.141 0.953 -3.036", "H -3.839 1.916 0.002", "H -2.930 1.430 -2.006", "H -2.700 0.865 0.137"], "saddle 3": ["C 1.413 -0.269 1.733", "Si 1.136 0.213 -0.049", "O 2.296 1.099 -0.887", "Si 3.902 1.422 -0.844", "O 0.339 1.787 0.444", "Si 0.518 3.260 -0.267", "O 1.734 -1.320 -0.731", "Si 2.287 -1.685 -2.229", "O -3.663 -1.794 -0.355", "C -3.971 1.124 2.251", "C -2.728 1.160 1.418", "O -1.678 1.667 2.017", "O -2.687 0.755 0.248", "O 0.497 -3.485 0.407", "O -1.234 -2.359 -1.281", "O -0.378 -0.150 -0.827", "H 1.982 -1.202 1.848", "H 1.944 0.540 2.258", "H 0.442 -0.390 2.240", "H 4.356 1.748 -2.217", "H 4.171 2.581 0.042", "H 4.665 0.258 -0.330", "H 1.830 3.885 0.032", "H -0.543 4.138 0.294", "H 0.340 3.204 -1.740", "H 1.436 -1.094 -3.295", "H 3.678 -1.206 -2.441", "H 2.279 -3.162 -2.379", "H -3.488 -0.846 -0.161", "H -4.371 -1.794 -1.018", "H -4.332 2.158 2.383", "H -3.745 0.725 3.250", "H -4.748 0.526 1.762", "H -0.858 1.696 1.391", "H 1.085 -2.757 0.086", "H 0.937 -4.307 0.144", "H -2.177 -2.275 -0.952", "H -0.739 -2.954 -0.652", "H -0.758 -1.260 -1.082", "H -1.169 0.357 -0.511"], "intermediate 2": ["C 1.329 -0.299 1.640", "Si 1.114 0.217 -0.145", "O 2.311 1.125 -0.913", "Si 3.893 1.495 -0.697", "O 0.321 1.811 0.389", "Si 0.478 3.276 -0.339", "O 1.781 -1.305 -0.819", "Si 2.402 -1.612 -2.302", "O -3.583 -1.869 -0.267", "C -3.914 0.928 2.276", "C -2.721 1.092 1.383", "O -1.680 1.647 1.953", "O -2.705 0.713 0.204", "O 0.559 -3.491 0.206", "O -1.269 -2.419 -1.270", "O -0.332 -0.116 -0.992", "H 1.884 -1.239 1.757", "H 1.853 0.494 2.198", "H 0.341 -0.417 2.115", "H 4.667 0.303 -0.268", "H 4.433 2.002 -1.981", "H 4.049 2.542 0.344", "H 1.782 3.925 -0.053", "H -0.592 4.153 0.206", "H 0.303 3.199 -1.812", "H 2.419 -3.084 -2.503", "H 1.591 -0.999 -3.388", "H 3.795 -1.114 -2.443", "H -4.314 -1.934 -0.902", "H -2.205 -2.309 -0.875", "H -4.089 1.848 2.852", "H -3.697 0.122 2.996", "H -4.802 0.661 1.691", "H -0.868 1.700 1.310", "H 0.422 -3.406 1.162", "H 1.124 -2.714 -0.051", "H -3.442 -0.904 -0.123", "H -0.690 -2.968 -0.639", "H -0.843 -1.456 -1.215", "H -1.109 0.399 -0.684"], "saddle 4": ["C 1.067 -1.151 1.406", "Si 1.268 -0.088 -0.118", "O 2.711 0.714 -0.403", "Si 3.881 0.572 -1.549", "O 1.598 -1.319 -1.296", "Si 2.057 -2.862 -1.486", "O 0.908 1.478 1.041", "Si 1.922 2.780 1.144", "O -3.795 0.259 -1.336", "C -3.579 1.753 2.089", "C -2.227 1.721 1.428", "O -1.206 1.600 2.203", "O -2.123 1.773 0.180", "O -1.720 -3.112 -0.020", "O -1.784 -1.262 -1.845", "O -0.102 0.389 -0.986", "H 0.069 -0.985 1.844", "H 1.175 -2.229 1.212", "H 1.804 -0.862 2.172", "H 4.571 -0.740 -1.474", "H 3.333 0.753 -2.916", "H 4.870 1.645 -1.282", "H 2.564 -3.055 -2.869", "H 0.923 -3.804 -1.276", "H 3.137 -3.248 -0.536", "H 1.238 3.751 2.043", "H 3.229 2.448 1.760", "H 2.138 3.458 -0.157", "H -4.143 0.742 -2.101", "H -3.304 0.929 -0.795", "H -3.523 2.218 3.082", "H -3.915 0.710 2.220", "H -4.310 2.273 1.456", "H -0.162 1.537 1.621", "H -1.352 -2.701 0.779", "H -1.065 -3.785 -0.270", "H -2.641 -0.716 -1.705", "H -1.786 -2.010 -1.155", "H -1.019 -0.612 -1.549", "H -0.706 1.040 -0.554"]}, "run_times": ["search by a learned potential (OrbMol-v2) plus a model of solvation (40 atoms): 1,438 s on 32 vCPUs (AMD EPYC).", "convergence of saddles, with the descents to their ends, by B3LYP-D4 in C-PCM water, in PySCF, 8 runs (40 atoms): 1,386 to 2,993 s each on 16 vCPUs (AMD EPYC, Intel Xeon).", "relaxation of the lowest candidates by B3LYP-D4 in C-PCM water, in PySCF, 4 runs (40 atoms): 980 to 1,528 s each on 16 vCPUs (AMD EPYC, Intel Xeon).", "vibrations by B3LYP-D4 in C-PCM water, in PySCF, 16 runs (40 atoms): 881 to 1,391 s each on 32 vCPUs (AMD EPYC, Intel Xeon).", "def2-TZVPD single points in PySCF, in four functionals in SMD water, and in ωB97M-V also in C-PCM and a vacuum, 11 runs (40 atoms): 1,392 to 2,721 s each on 8 vCPUs (AMD EPYC, Intel Xeon).", "search by a learned potential (OrbMol-v2) plus a model of solvation, 3 runs (17 to 20 atoms): 240 to 767 s each on 16 vCPUs (AMD EPYC).", "relaxation of the lowest candidates by B3LYP-D4 in C-PCM water, in PySCF, 2 runs (17 to 20 atoms): 146 to 205 s each on 8 vCPUs (AMD EPYC).", "vibrations by B3LYP-D4 in C-PCM water, in PySCF, 3 runs (17 to 20 atoms): 178 to 328 s each on 16 vCPUs (AMD EPYC).", "relaxation of the lowest candidates by B3LYP-D4 in C-PCM water, in PySCF, 3 runs (3 to 20 atoms): 17 to 275 s each on 4 vCPUs (AMD EPYC, Intel Xeon).", "search by a learned potential (OrbMol-v2) plus a model of solvation, 2 runs (3 to 6 atoms): 10 to 18 s each on 4 vCPUs (AMD EPYC).", "vibrations by B3LYP-D4 in C-PCM water, in PySCF, 2 runs (3 to 6 atoms): 7 to 21 s each on 4 vCPUs (AMD EPYC).", "def2-TZVPD single points in PySCF, in four functionals in SMD water, and in ωB97M-V also in C-PCM and a vacuum, 5 runs (3 to 20 atoms): 18 to 510 s each on 4 vCPUs (AMD EPYC)."]}